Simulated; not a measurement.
{"formula": "Y5Cu2Sb", "space_group": "I4/mcm", "property": "Mössbauer parameters", "of": {"nucleus": "121Sb"}, "method": {"name": "r²SCAN", "program": "dft", "known_error": "In our tests its isomer shifts missed 16 measured ones by 0.5 mm/s on average, and its quadrupole couplings missed 83 measured ones of various elements, three of them Sb's, by 10% in the median."}, "notes": ["The parameters are for atoms at rest. Velocities are for the γ ray of 37.13 keV. The coupling is eQVzz, for the ground level's tabulated quadrupole moment Q of −543 mb (Stone, IAEA, INDC(NDS)-0833, 2021).", "The isomer shift is against InSb, from the density at the nucleus by a straight line that is fitted to the measured shifts of 16 sites. In our tests that line put InSb itself at +0.47 mm/s, and not at zero. How well it ranks similar crystals hasn't been tested.", "Spin–orbit coupling is left out, which can move the gradients at and beside Sb. In our tests it moved some heavy elements' by next to nothing, and Bi's in Bi₂Se₃ by over half."], "values": {"sites": {"Sb": {"isomer_shift_mm_per_s": 1.79, "quadrupole_coupling_mm_per_s": 1.38, "Vzz_1e21_V_per_m2": -3.15, "asymmetry": 0, "Vzz_axis": "along c (towards a neighbouring Y)"}}}, "structure": {"cell": {"a": 7.904, "c": 12.945}, "sites": [["Y", "4c", 0, 0, 0], ["Y", "16l", 0.1555, 0.6555, 0.1409], ["Cu", "8h", 0.3701, 0.8701, 0], ["Sb", "4a", 0, 0, 0.25]], "relaxed_in": "r²SCAN", "starting_structure": "a calculated one, made by putting other elements into a structure from the Materials Project or the Crystallography Open Database and relaxing it with the learned potential PET-OMat"}, "ground_state": {"method": "r²SCAN", "program": "dft", "energy_above_hull_meV_per_atom": 1, "magnetic_order": "none"}, "notes_on_the_results": {"notes": ["By Löwdin's projections, Sb's valence shell holds 1.51 s and 3.95 p electrons, of which the p orbital along the axis of Vzz holds 1.32 electrons, and the two across it 1.31 each on average. These counts move charge from anions to cations, so they compare only between sites with like neighbours, and to about 0.03 electron. In our tests an imbalance of under 0.2 electron followed the gradient poorly. In a few test crystals an s electron was worth about −19 mm/s of shift, and a p electron +1."]}, "run_times": {"this_property": ["r²SCAN single point with electric field gradients (16 atoms, 8×8×8 k-mesh): 16 s on 16 vCPUs (AMD EPYC).", "r²SCAN single point with electric field gradients (16 atoms, 245 k-points): 19 s on 4 vCPUs (AMD EPYC).", "r²SCAN single point (16 atoms, 245 k-points): 32 s on 4 vCPUs (AMD EPYC).", "Together these used 7.7 vCPU-minutes."]}}